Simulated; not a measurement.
{"formula": "MoMnAs2", "space_group": "Pmn2_1", "property": "surface energy and work function", "of": {"face": "(0 0 1)", "terminations": ["As, with Mo at 0.76 Å beneath it as cut", "As, with Mn at 0.76 Å beneath it as cut"]}, "method": {"name": "r²SCAN on a slab", "program": "dft", "known_error": "In our r²SCAN tests on four faces of Fe and Ni, work functions were 0.25 to 1.0 eV too low, and Fe's mean surface energy matched measurement; other magnets' are untested."}, "notes": ["The slab was started in the crystal's magnetic order, and no other was tried at the face.", "The surface stress is rough: in our test on one face of a metal, it went from 0.8 to 1.9 N/m with the mesh and the thickness.", "The moments are sizes, for each element's outermost atoms, however deep those lie. Each is within a sphere whose radius is about 0.4 of its atom's shortest bond, so a change in that bond at the face changes the value by that alone.", "The cut breaks 9.9 Mn–As (2.48 to 2.70 Å), 9.9 Mo–As (2.48 to 2.69 Å) and 9.9 Mo–Mn (3.00 Å) bonds per nm², for the two new faces together.", "The slab's two sides differ, so its energy and stress are their means, and any pair of numbers is in the order of the terminations.", "The slab is bare and stoichiometric. A learned potential (PET-OMat) chose its cut and starting positions, from which r²SCAN relaxed it, with its middle held. A reconstruction may have been missed, and no other thickness was tried.", "The remaining notes are on the crystal's structure and ground state.", "r²SCAN can give a metal moments that are too large, or that the real one lacks, and can choose the wrong order."], "values": {"mean_surface_energy_J_per_m2": 1.35, "work_function_eV": [4.79, 4.84], "mean_tensile_surface_stress_averaged_over_directions_N_per_m": -0.1, "outer_atoms_move_out_from_slab_middle_A": [{"As": 0.15}, {"As": 0.07}], "moment_within_spheres_of_topmost_atoms_μB": [{"Mn": 3.67}, {"Mn": 3.78}], "their_moment_within_spheres_in_the_crystal_μB": [{"Mn": 3.38}, {"Mn": 3.38}]}, "structure": {"cell": {"a": 3.41, "b": 5.903, "c": 6.403}, "sites": [["Mo", "2a", 0, 0.2467, 0], ["Mn", "2a", 0, 0.7465, 0.1139], ["As", "2a", 0, 0.0524, 0.3806], ["As", "2a", 0, 0.5506, 0.733]], "relaxed_in": "r²SCAN", "starting_structure": "a calculated one from the Materials Project", "slab": {"atoms": 16, "thickness_A": 12.8, "surface_cell": {"a": 3.41, "b": 5.9, "gamma": 90.0}}}, "ground_state": {"method": "r²SCAN", "program": "dft", "energy_above_hull_meV_per_atom": 34, "magnetic_order": "ferromagnetic"}, "notes_on_the_results": {"notes": ["Another cut of this face gives 1.22 J/m², as the mean of its two sides."]}, "run_times": {"this_property": ["The learned potential PET-OMat, first guess at the structure, which DFT may not use (8 atoms): 14 s on 4 vCPUs (AMD EPYC).", "The learned potential PET-OMat, screening and relaxations of candidate slabs, 3 runs (at most 96 atoms): from 36 s (1 face) to 4.9 min (14 faces) on 16 vCPUs (AMD EPYC), summing to 6.2 min.", "r²SCAN relaxation in a fixed cell (24 atoms, 55 k-points, spin-polarised, cell with vacuum, 9 steps): 12 s on one H100 GPU.", "r²SCAN relaxation in a fixed cell, 3 runs (spin-polarised, cell with vacuum): from 84 s (16 atoms, 77 k-points, 6 steps) to 3.4 min (32 atoms, 36 k-points, 8 steps) on 16 vCPUs (Intel Xeon), summing to 6.3 min.", "r²SCAN single point, 2 runs (spin-polarised): 4.4 min (8 atoms, 1,680 k-points) and 30 min (24 atoms, 112 k-points, cell with vacuum) on 4 vCPUs.", "r²SCAN single point, 6 runs (spin-polarised): from 24 s (8 atoms, 1,584 k-points) to 2.0 min (32 atoms, 64 k-points, cell with vacuum) on 16 vCPUs, summing to 7.8 min.", "Together these used 7.7 vCPU-hours and 12 s of an H100.", "These runs were for 4 cuts of its faces together."]}}